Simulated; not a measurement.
{"material": "amorphous SiO₂/largely crystalline HfO₂ with an oxide layer of 75% Mo and 25% Pb", "family": "dipole layers between amorphous silica and largely crystalline hafnia", "design": {"dopant": "Mo", "codopant": "Pb", "share": 25}, "added_cations_1e14_per_cm2": {"Mo": 5.44, "Pb": 1.81}, "method": "Learned potentials made this structure. NEP89 quenched the two films, and PET-MAD relaxed them, and then, with every mass set to 25 u, melted the middle of the stack at 5000 K, held it at 3200 K for 4.5 ps, cooled it to 1400 K in 9 ps and then to 100 K, and relaxed it. r²SCAN at 500 eV (PAW, Γ point, dipole correction) then relaxed it for up to 12 steps, towards 0.12 eV/Å. Atoms tagged 0 stayed where the potentials put them, and those tagged 2 moved as one body. The undoped stacks' and crystalline oxides' values were calculated beforehand in the DFT code, with the same PAW files. A threshold shift is the vacuum step of a blank, which is the same stack with a layer of HfO₂, less this stack's.", "check_against_measurements": "This method missed its check: for six elements, differences between mean shifts were 0.32 V off, where 0.25 was allowed and predicting no change gives 0.44. That supports a large change's direction, and not its size. The other quantities are unchecked. No measured shift was compared for Mo. No measured shift was compared for Pb.", "limits": "There is no silicon channel, gate metal or fixed charge, and the layer was put at the interface by hand. The potentials have no explicit long-range electrostatics. PET-MAD's energies favour large dipoles more than r²SCAN's do, so it probably exaggerates differences between layers. The slab's free faces can set its gap. The melt's height is fixed by an assumed volume for each oxide, which the added thickness mostly repeats.", "note": "This is one small glass. Its step scatters from glass to glass by 0.6 to 1.2 V, depending on the layer, so only the mean of many is a prediction. A state's shares are as the DFT code divides it among the atoms, and another division would give other shares.", "zero_of_the_shifts": "The blank only adds HfO₂ to HfO₂, which should shift nothing, yet its vacuum step lies 0.26 ± 0.05 V from that of the stack with no layer, for an unknown cause. So the zero of these shifts is unsure by about that much, and those from the blank were mostly more negative than the measured ones.", "threshold_shift_of_all_cells_V": {"mean": -0.467, "standard_error": 0.072, "cells": 124, "mean_from_the_stack_with_no_layer": -0.209}, "r2SCAN": {"vacuum_step_hafnia_less_silica_eV": -1.475, "slab_gap_eV": 1.577, "highest_filled_state_shares": {"Si": 0.06, "O": 0.92, "Hf": 0.0, "Pb": 0.0, "Mo": 0.02}, "lowest_empty_state_shares": {"Si": 0.0, "O": 0.39, "Hf": 0.03, "Pb": 0.0, "Mo": 0.58}, "threshold_shift_V": 0.514, "largest_force_left_eV_per_angstrom": 0.099, "dopants": {"Mo": {"effective_coordination_number": 3.93, "oxygen_bond_angstrom": 1.789, "share_of_its_oxygens_on_Si": 0.17, "share_of_its_oxygens_on_Hf": 0.46}, "Pb": {"effective_coordination_number": 2.57, "oxygen_bond_angstrom": 2.29, "share_of_its_oxygens_on_Si": 0.6, "share_of_its_oxygens_on_Hf": 0.6}}, "Si_O_Si_bridges": 44, "oxygens_on_one_Si": 8, "O_O_bonds": 0}, "structure_from_the_learned_potentials": {"cell_angstrom": [10.5, 10.5, 31.0], "elements": "Si O Si O O Si Si O Si O O O O Si O Si O O O O Si O Si O O Si Si Si O O O O Si O O Si O O O Si O O O Si O Si O O O O O O O Si Si O O O O O O O Si Si Si O Si O O Si O O Hf Hf Hf Hf Hf O O O Hf Hf O Hf Hf O O O O O O Hf O O O O O O Hf Hf O Hf O O O O O O Hf O O O Hf O Hf O Hf Hf O O O O O Hf O Hf O O O O O Hf Hf O Hf Hf O O O O O O O O O Pb O O O O Mo O O O O O Mo O Mo Mo O Pb O O O O O Mo O Mo O O", "tags": "1111001010010000000001011110000101010010101000101011001100011111111100112221222221112211211212121111121211121212221211212212121212211221211121221111111111111111111111111111", "positions_angstrom": [[7.204, 4.765, 9.337], [5.321, 3.203, 12.298], [10.37, 0.596, 11.771], [6.386, 6.129, 19.806], [0.617, 8.298, 5.982], [5.634, 7.336, 8.662], [4.697, 3.495, 10.828], [6.863, 6.361, 9.112], [6.092, 8.031, 14.98], [8.092, 10.269, 8.058], [0.619, 5.64, 6.118], [4.901, 8.067, 9.907], [3.835, 1.949, 5.492], [0.667, 4.243, 6.948], [4.625, 6.351, 7.836], [8.202, 0.136, 6.464], [4.425, 3.103, 7.733], [7.179, 9.641, 5.652], [0.771, 4.534, 8.546], [8.822, 2.155, 8.692], [4.677, 1.736, 8.572], [3.413, 4.419, 10.999], [8.435, 2.931, 7.326], [2.221, 8.529, 9.939], [0.433, 4.185, 17.985], [2.575, 5.622, 11.622], [2.695, 0.369, 11.765], [1.352, 7.004, 6.578], [7.817, 1.752, 6.341], [5.42, 7.312, 5.49], [9.778, 3.491, 6.626], [10.424, 9.92, 10.584], [3.579, 0.453, 6.135], [6.266, 0.718, 12.785], [2.006, 3.444, 6.515], [3.578, 8.271, 10.816], [9.753, 10.49, 5.983], [1.272, 7.04, 8.211], [3.484, 6.948, 11.725], [5.799, 8.831, 6.056], [3.616, 9.532, 11.82], [2.869, 7.014, 6.029], [1.269, 0.406, 12.576], [7.788, 0.97, 9.107], [6.238, 1.427, 8.896], [0.658, 9.84, 6.48], [5.837, 4.216, 9.979], [2.009, 0.063, 5.925], [9.625, 6.628, 9.648], [0.725, 9.852, 8.089], [7.924, 2.6, 12.264], [7.812, 0.476, 10.624], [3.978, 0.544, 7.713], [3.627, 3.347, 6.337], [9.146, 3.385, 11.529], [2.178, 0.539, 10.195], [5.976, 8.555, 7.65], [4.214, 4.76, 5.738], [7.401, 4.099, 7.848], [10.162, 2.113, 11.159], [8.419, 4.294, 10.351], [4.19, 2.148, 10.063], [5.083, 1.803, 13.08], [0.544, 6.026, 9.277], [7.721, 1.001, 12.165], [1.848, 9.86, 17.413], [1.262, 9.801, 9.609], [9.921, 4.323, 12.565], [4.566, 9.791, 5.574], [4.319, 6.324, 6.234], [9.077, 0.272, 12.742], [1.324, 5.883, 10.69], [6.85, 4.349, 23.978], [9.438, 2.596, 25.076], [4.187, 9.598, 25.069], [7.594, 7.775, 20.092], [9.44, 9.596, 25.074], [8.291, 0.85, 25.502], [5.441, 6.097, 23.493], [2.72, 6.098, 23.689], [1.604, 4.349, 23.98], [5.241, 5.879, 21.4], [6.697, 4.102, 15.855], [10.341, 2.471, 21.292], [9.437, 6.095, 25.076], [5.481, 4.352, 25.453], [3.712, 1.942, 19.404], [10.362, 0.715, 19.595], [0.231, 7.851, 25.442], [6.753, 4.576, 21.82], [4.13, 7.762, 20.956], [1.604, 7.85, 23.973], [9.339, 0.804, 21.876], [8.29, 4.349, 25.504], [9.489, 4.293, 21.468], [0.23, 4.344, 25.45], [9.019, 9.181, 20.49], [3.989, 0.818, 21.61], [1.691, 0.94, 18.87], [8.04, 0.581, 20.276], [6.592, 7.843, 21.856], [6.853, 7.844, 23.974], [1.83, 8.084, 15.354], [2.717, 2.601, 23.693], [8.491, 2.548, 20.078], [1.956, 9.715, 20.006], [2.36, 2.713, 14.635], [0.192, 2.591, 23.494], [0.211, 5.501, 13.915], [7.971, 6.095, 23.682], [6.718, 0.637, 21.804], [5.438, 2.607, 23.493], [6.854, 0.849, 23.975], [2.717, 9.6, 23.681], [0.249, 9.852, 21.336], [5.48, 0.85, 25.441], [7.869, 4.507, 20.126], [5.192, 9.823, 21.474], [8.291, 7.842, 25.502], [0.064, 6.791, 17.528], [7.966, 2.601, 23.688], [3.04, 7.853, 25.5], [9.292, 5.106, 15.364], [4.188, 2.6, 25.079], [1.124, 7.839, 21.646], [1.601, 0.849, 23.975], [1.406, 1.029, 21.921], [3.04, 0.847, 25.5], [8.148, 5.038, 18.034], [0.189, 9.6, 23.489], [5.481, 7.849, 25.446], [2.505, 7.813, 19.884], [3.052, 2.612, 21.38], [3.04, 4.352, 25.51], [4.189, 6.1, 25.078], [0.273, 5.841, 21.356], [5.44, 9.595, 23.486], [1.513, 6.056, 19.722], [4.674, 2.541, 16.958], [4.962, 1.997, 14.663], [0.196, 6.094, 23.496], [1.51, 4.225, 21.936], [0.231, 0.844, 25.448], [7.963, 9.596, 23.692], [1.728, 5.428, 15.833], [3.767, 5.52, 14.841], [6.376, 7.872, 13.472], [6.114, 3.591, 19.09], [6.901, 6.839, 15.876], [2.859, 7.489, 17.877], [1.274, 5.613, 17.659], [4.101, 4.284, 20.926], [3.614, 1.413, 12.528], [3.464, 4.739, 18.114], [3.208, 10.49, 15.334], [1.493, 2.644, 20.025], [7.788, 5.302, 16.32], [7.387, 0.639, 18.106], [4.48, 3.349, 18.521], [3.312, 1.754, 15.652], [6.614, 9.424, 15.795], [8.79, 7.689, 11.472], [7.406, 8.22, 18.071], [2.154, 5.328, 13.167], [4.721, 9.728, 17.721], [2.212, 1.842, 17.121], [6.391, 9.618, 19.833], [2.893, 8.792, 16.437], [10.135, 7.093, 13.152], [6.488, 9.696, 17.614], [9.04, 6.385, 20.357], [4.504, 7.893, 15.526]]}, "structure_after_r2SCAN": {"cell_angstrom": [10.5, 10.5, 31.0], "elements": "Si O Si O O Si Si O Si O O O O Si O Si O O O O Si O Si O O Si Si Si O O O O Si O O Si O O O Si O O O Si O Si O O O O O O O Si Si O O O O O O O Si Si Si O Si O O Si O O Hf Hf Hf Hf Hf O O O Hf Hf O Hf Hf O O O O O O Hf O O O O O O Hf Hf O Hf O O O O O O Hf O O O Hf O Hf O Hf Hf O O O O O Hf O Hf O O O O O Hf Hf O Hf Hf O O O O O O O O O Pb O O O O Mo O O O O O Mo O Mo Mo O Pb O O O O O Mo O Mo O O", "tags": "1111001010010000000001011110000101010010101000101011001100011111111100112221222221112211211212121111121211121212221211212212121212211221211121221111111111111111111111111111", "positions_angstrom": [[7.17, 4.752, 9.344], [5.3, 3.151, 12.361], [10.35, 0.62, 11.766], [5.839, 6.312, 19.561], [0.617, 8.298, 5.982], [5.634, 7.336, 8.662], [4.676, 3.474, 10.89], [6.863, 6.361, 9.112], [5.496, 8.076, 14.842], [8.092, 10.269, 8.058], [0.619, 5.64, 6.118], [4.903, 8.093, 9.892], [3.835, 1.949, 5.492], [0.667, 4.243, 6.948], [4.625, 6.351, 7.836], [8.202, 0.136, 6.464], [4.425, 3.103, 7.733], [7.179, 9.641, 5.652], [0.771, 4.534, 8.546], [8.822, 2.155, 8.692], [4.677, 1.736, 8.572], [3.355, 4.343, 11.128], [8.435, 2.931, 7.326], [2.212, 8.538, 9.921], [-0.024, 4.347, 17.754], [2.511, 5.608, 11.618], [2.672, 0.342, 11.764], [1.352, 7.004, 6.578], [7.817, 1.752, 6.341], [5.42, 7.312, 5.49], [9.778, 3.491, 6.626], [10.405, 9.955, 10.561], [3.579, 0.453, 6.135], [6.272, 0.71, 12.853], [2.006, 3.444, 6.515], [3.57, 8.254, 10.8], [9.753, 10.49, 5.983], [1.272, 7.04, 8.211], [3.464, 6.893, 11.622], [5.799, 8.831, 6.056], [3.568, 9.494, 11.828], [2.869, 7.014, 6.029], [1.243, 0.4, 12.564], [7.788, 0.97, 9.107], [6.238, 1.427, 8.896], [0.658, 9.84, 6.48], [5.805, 4.233, 10.035], [2.009, 0.063, 5.925], [9.594, 6.619, 9.536], [0.725, 9.852, 8.089], [7.891, 2.608, 12.252], [7.786, 0.482, 10.63], [3.978, 0.544, 7.713], [3.627, 3.347, 6.337], [9.112, 3.412, 11.543], [2.173, 0.549, 10.196], [5.976, 8.555, 7.65], [4.214, 4.76, 5.738], [7.401, 4.099, 7.848], [10.15, 2.15, 11.186], [8.397, 4.3, 10.345], [4.199, 2.146, 10.069], [5.046, 1.753, 13.146], [0.532, 6.019, 9.247], [7.7, 1.01, 12.176], [1.234, 10.064, 17.14], [1.262, 9.816, 9.605], [9.832, 4.371, 12.596], [4.566, 9.791, 5.574], [4.319, 6.324, 6.234], [9.065, 0.295, 12.74], [1.269, 5.847, 10.667], [6.276, 4.532, 23.731], [8.864, 2.779, 24.83], [3.614, 9.781, 24.822], [7.054, 7.96, 19.835], [8.866, 9.778, 24.827], [7.717, 1.032, 25.255], [4.867, 6.28, 23.247], [2.146, 6.281, 23.442], [1.03, 4.532, 23.734], [4.699, 6.08, 21.144], [6.614, 4.083, 15.509], [9.771, 2.65, 21.048], [8.863, 6.278, 24.829], [4.908, 4.534, 25.206], [3.145, 2.189, 19.097], [9.789, 0.911, 19.338], [-0.343, 8.034, 25.196], [6.186, 4.767, 21.573], [3.584, 7.963, 20.72], [1.03, 8.032, 23.726], [8.784, 0.978, 21.624], [7.716, 4.532, 25.258], [8.945, 4.48, 21.216], [-0.343, 4.527, 25.204], [8.48, 9.365, 20.228], [3.433, 0.988, 21.309], [1.109, 1.119, 18.574], [7.491, 0.764, 20.015], [6.035, 8.012, 21.604], [6.279, 8.027, 23.728], [1.21, 8.263, 15.121], [2.143, 2.784, 23.446], [7.935, 2.731, 19.846], [1.384, 9.92, 19.743], [2.2, 2.871, 14.346], [-0.381, 2.774, 23.248], [0.008, 5.762, 13.795], [7.398, 6.278, 23.436], [6.165, 0.809, 21.557], [4.864, 2.79, 23.246], [6.28, 1.032, 23.728], [2.143, 9.782, 23.434], [-0.307, 10.039, 21.082], [4.906, 1.033, 25.195], [7.333, 4.695, 19.883], [4.653, 10.0, 21.22], [7.717, 8.024, 25.255], [-0.44, 6.966, 17.381], [7.392, 2.783, 23.441], [2.467, 8.035, 25.253], [8.931, 5.614, 15.152], [3.614, 2.783, 24.832], [0.568, 8.039, 21.423], [1.028, 1.031, 23.728], [0.854, 1.22, 21.678], [2.466, 1.03, 25.253], [7.697, 5.192, 17.817], [-0.384, 9.783, 23.242], [4.907, 8.032, 25.199], [1.952, 8.022, 19.667], [2.479, 2.768, 21.121], [2.466, 4.535, 25.263], [3.615, 6.282, 24.832], [-0.282, 6.032, 21.126], [4.866, 9.777, 23.239], [0.984, 6.254, 19.534], [4.023, 3.064, 16.726], [4.79, 1.86, 14.732], [-0.378, 6.277, 23.249], [0.966, 4.408, 21.687], [-0.343, 1.027, 25.202], [7.39, 9.779, 23.446], [1.327, 5.646, 15.695], [3.487, 5.568, 14.912], [5.731, 7.838, 13.342], [5.589, 3.788, 18.87], [6.227, 6.828, 15.744], [2.286, 7.759, 17.688], [0.791, 5.807, 17.493], [3.57, 4.439, 20.597], [3.608, 1.368, 12.521], [2.945, 5.134, 17.996], [2.749, 10.603, 15.137], [0.926, 2.804, 19.784], [7.404, 5.456, 16.081], [6.897, 0.777, 17.836], [3.908, 3.695, 18.403], [2.982, 1.89, 15.466], [6.076, 9.474, 15.578], [8.691, 7.82, 11.145], [6.821, 8.338, 17.836], [1.991, 5.476, 13.152], [4.196, 9.993, 17.494], [1.743, 1.946, 16.81], [5.857, 9.802, 19.58], [2.294, 8.989, 16.172], [10.01, 7.253, 12.807], [5.951, 9.855, 17.377], [8.496, 6.582, 20.14], [3.91, 8.0, 15.412]]}, "run_times": ["melt and quench of 2 cells with the learned potential PET-MAD, 64 runs (172 atoms): 2,298 to 9,386 s each on 4 vCPUs (AMD EPYC, Intel Xeon).", "r²SCAN relaxation, 128 runs (172 atoms): 112 to 1,208 s each on 16 vCPUs (AMD EPYC, Intel Xeon).", "HSE06 single point, 4 runs (172 atoms): 526 to 946 s each on 16 vCPUs (AMD EPYC, Intel Xeon)."]}